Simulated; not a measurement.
{"formula": "Sr2CaNpO6", "space_group": "P2_1/c", "property": "relaxed structure and formation energy", "method": {"name": "r²SCAN", "program": "dft", "known_error": "On compounds of Pa to Cm in our tests, with or without rVV10, it missed over 50 measured formation enthalpies by 0.07 to 0.08 eV per atom and 147 volumes by 2.2% on average."}, "notes": ["A learned potential took the relaxation's first steps, and DFT finished it. No distortion of lower symmetry was looked for, except any that an order of spins or orbitals brings, so the crystal may be unstable against one.", "The values with spin–orbit coupling rest on a further run, with no atom moved and the spins started along c. All the others leave it out. With Pa to Cm we haven't tested the coupling's effect on the formation energy against measurement, and it can differ much between functionals and between programs.", "The hull is built from a list of measured and predicted phases of these elements, in the same method. Most of those were relaxed by a learned potential and then loosely by DFT, which in a few left the potential's cell as it was.", "In our tests the cohesive energies of Th to Cm missed by up to 1 eV per atom.", "A label such as O1 counts that element's sites, in the structure's order.", "The formation energy is relative to fcc Sr (ferromagnetic in r²SCAN, unlike the real metal; the moments lower that metal by about 8 meV per Sr atom), fcc Ca, α-Np and O₂ molecules.", "Our list of phases has no other structure of this formula, so none was compared.", "A partly filled 5f shell has several states in r²SCAN, and a calculation can end in one that is up to 0.1 eV per atom above the lowest, with another gap and another ranking of the magnetic orders.", "The moments on neptunium are the spins alone, without the orbital moment, which opposes the spin and is usually as large or larger. The real moments on neptunium, and their order, may be quite different, or they may vanish.", "Neptunium has no stable isotope, so this crystal is radioactive.", "With spin–orbit coupling a gap in r²SCAN is usually too narrow, so it needn't be nearer the real one than the gap without.", "r²SCAN can choose the wrong magnetic order, or give one to a crystal that really has none."], "caution": "Some of these results are doubtful; see the notes after them.", "structure": {"cell": {"a": 5.908, "b": 6.061, "c": 10.268, "beta": 124.99}, "sites": [["Sr", "4e", 0.2355, 0.0477, 0.7479], ["Ca", "2a", 0, 0, 0], ["Np", "2d", 0.5, 0, 0.5], ["O", "4e", 0.1708, 0.1889, 0.4524], ["O", "4e", 0.2548, 0.7208, 0.4413], ["O", "4e", 0.3662, 0.0398, 0.2661]], "relaxed_in": "r²SCAN", "before_relaxation": {"source": "a calculated one from the Alexandria database", "space_group": "P2_1/c", "cell": {"a": 5.954, "b": 6.114, "c": 10.361, "beta": 124.96}, "sites": [["Sr", "4e", 0.2349, 0.0472, 0.7473], ["Ca", "2a", 0, 0, 0], ["Np", "2d", 0.5, 0, 0.5], ["O", "4e", 0.1713, 0.1886, 0.4524], ["O", "4e", 0.2536, 0.7218, 0.4399], ["O", "4e", 0.3681, 0.0417, 0.2669]]}}, "values": {"formation_energy_eV_per_atom": -3.306, "energy_above_hull_meV_per_atom": 0, "cohesive_energy_eV_per_atom": 6.01, "band_gap_eV": 2.25, "gap_is_direct": true, "least_direct_gap_eV": 2.25, "density_g_per_cm3": 6.05, "volume_Å3_per_atom": 15.06, "magnetic_order": "ferromagnetic", "kind_of_order_is_decided_in_this_method": false, "net_moment_μB_per_formula_unit": 1.0, "formation_energy_with_spin_orbit_eV_per_atom": -3.337, "band_gap_with_spin_orbit_eV": 1.91, "dimensions_of_bonding": 3, "is_polar": false, "nearest_neighbours_Å": {"Np–O": 2.06, "Ca–O": 2.32, "Sr–O": 2.5}, "neighbours": {"Sr": "8 O at 2.50 to 3.05 Å [1 more O at 3.51 Å]", "Ca": "6 O (2 at 2.32, 2 at 2.33 and 2 at 2.34 Å) [CaO₆ octahedron, angles 87 to 93°]", "Np": "6 O (2 at 2.06, 2 at 2.07 and 2 at 2.08 Å) [NpO₆ octahedron]", "O1": "1 Np at 2.06 Å, 1 Ca at 2.32 Å and 3 Sr (1 at 2.53, 1 at 2.83 and 1 at 2.96 Å)", "O2": "1 Np at 2.08 Å, 1 Ca at 2.34 Å and 3 Sr (1 at 2.52, 1 at 2.77 and 1 at 3.05 Å)", "O3": "1 Np at 2.07 Å, 1 Ca at 2.33 Å and 2 Sr at 2.50 and 2.59 Å"}, "shortest_distances_of_other_pairs_Å": {"Sr–Ca": 3.44, "Sr–Np": 3.47}, "lowest_mixture_of_other_formulas": [{"formula": "Sr3NpO6", "space_group": "R-3", "share_of_atoms": 0.667, "formation_energy_eV_per_atom": -3.258, "structure_is_from": "Alexandria"}, {"formula": "Ca3NpO6", "space_group": "R-3", "share_of_atoms": 0.333, "formation_energy_eV_per_atom": -3.33, "structure_is_by_analogy": true}], "energy_above_that_mixture_meV_per_atom": -24}, "notes_on_the_results": {"notes": ["Another state ties with parallel spins, which are shown by convention.", "The lowest orders that were compared lie within 1 meV per magnetic atom of each other, so in this method the crystal would order only below about 10 K, if at all, unless other pairs of spins couple more strongly.", "Through its 8 O, Sr shares faces with 1 Ca and 1 Np, edges with 4 Sr, 2 Ca and 2 Np, and corners with 6 Sr, 1 Ca and 1 Np. Through its 6 O, Ca shares faces with 2 Sr, edges with 4 Sr, and corners with 2 Sr and 6 Np. Through its 6 O, Np shares faces with 2 Sr, edges with 4 Sr, and corners with 2 Sr and 6 Ca.", "The relaxed crystal is itself among the listed phases, one built by analogy with a form of Sr₂CaUO₆.", "The magnetic order is undecided, since the lowest states are too close to rank with confidence.", "The band gap is direct, at the zone-boundary point k = (0.5, 0, 0). Both edges of the gap belong to the majority spin. The valence bands are as high at Γ, to within 0.01 eV. r²SCAN puts the filled 5f levels of neptunium too high and the empty ones too low, so the real gap may be much wider than r²SCAN's, as it was by 1.5 to 2 eV in our tests of three dioxides. Here k is in the reciprocal axes of the conventional cell."]}, "run_times": {"relaxation_and_ground_state": ["The learned potential PET-OMat, first guess at the structure, which DFT may not use (20 atoms): 13 s on 4 vCPUs (AMD EPYC).", "r²SCAN single point, 7 runs (20 atoms): from 6 s (24 k-points, light settings) to 50 s (36 k-points, spin-polarised) on 4 vCPUs, summing to 2.2 min.", "r²SCAN single point, 17 runs (spin-polarised): from 9 s (40 atoms, 12 k-points, light settings) to 2.7 min (40 atoms, 72 k-points) on 16 vCPUs, summing to 11 min.", "r²SCAN relaxation (20 atoms, 36 k-points, spin-polarised, 6 steps): 2.1 min on 16 vCPUs (Intel Xeon).", "r²SCAN single point with band energies, 4 runs (20 atoms, spin-polarised): from 13 s (24 k-points, bands at 16 k-points) to 67 s (144 k-points, bands at 22 k-points) on 16 vCPUs, summing to 2.6 min.", "r²SCAN+SOC single point with band energies, 2 runs (20 atoms, 24 k-points): 63 s (bands at 16 k-points) and 9.7 min (with a search for the band edges over many further k-points) on 16 vCPUs.", "Together these used 7.3 vCPU-hours."]}}